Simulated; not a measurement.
{"formula": "Mo0.75Hf0.25Se2", "space_group": "R3m", "property": "random alloy", "of": {"alloy": "Mo1-xHfxSe2", "x": 0.25}, "method": {"name": "r²SCAN+rVV10 on a special quasirandom cell of 60 atoms, at 0 K and without the entropy of mixing", "program": "The DFT code, and icet 4.0 for the arrangement", "known_error": "We have no test on such alloys, and in our tests on eight alloys of two metals, the mixing energy missed the measured or fitted one by 17 meV per atom on average, and by 48 in Cu–Au."}, "notes": ["In our tests on metals, r²SCAN made strong magnets' moments 14% too large on average, and gave moments to many that have no magnetic order, which can also shift a mixing energy.", "Without a U, r²SCAN's gap in a compound with moments on an open d shell can be several times too narrow, or missing.", "The distances are means over each shared site's 6 nearest atoms.", "The formation energy is relative to hcp Hf, bcc Mo and trigonal Se.", "Our list of phases has no other structure of this formula, so none was compared."], "caution": "Some of these results are doubtful; see the notes after them.", "values": {"mixing_energy_meV_per_atom": 62.5, "interaction_parameter_eV_per_shared_site": 1.001, "formation_energy_eV_per_atom": -0.839, "net_spin_moment_μB_per_atom": 0.0, "mean_sizes_of_spin_moments_in_atomic_spheres_μB": {"Mo": 0.11}, "density_g_per_cm3": 7.08, "volume_Å3_per_atom": 21.47, "volume_above_vegards_law_percent": -1.2, "mean_nearest_neighbour_distances_Å": {"Mo–Se": 2.54, "Hf–Se": 2.64}}, "structure": {"cell": {"a": 3.399, "c": 19.313}, "sites": [[{"Mo": 0.75, "Hf": 0.25}, "3a", 0, 0, 0], ["Se", "3a", 0, 0, 0.2478], ["Se", "3a", 0, 0, 0.419]], "relaxed_in": "r²SCAN+rVV10", "starting_structure": "one between the relaxed MoSe2 and HfSe2, both begun in the structure of MoSe2, which is a calculated one from the Open Quantum Materials Database"}, "ground_state": {"method": "r²SCAN+rVV10", "program": "dft", "energy_above_hull_meV_per_atom": 112}, "notes_on_the_results": {"notes": ["The cell has no gap in r²SCAN+rVV10, so HSE06 wasn't run.", "By a learned potential, HfSe2 would distort in this structure and gain 6 meV per atom. Its energy and volume leave that out, while the alloy's cell was free to distort, so the mixing energy may be too low, and the departure from Vegard's law may be the distortion's.", "Among measured and predicted phases the hull is of MoSe2 (R3m) and HfSe2 (P-3m1), and lies 49 meV per atom below the end members in this structure, from which the mixing energy is taken.", "The mixing energy takes the end members on the cell's own k-points, and would be 62.5 meV per atom with them on their usual meshes. In our tests on small cells of metals, the k-points left errors of up to 4 meV per atom in the mixing energy.", "Neither end member was found to have moments, and the cell was started with parallel spins on Hf. Another cell, which was started without spin, gave a mixing energy of 62.8 meV per atom, at x = 0.25. No other start was tried, so a lower state may exist.", "Of its spins, 2 of the 3 on Mo ended against the net moment, and none had turned over.", "The structure is the supercell's average, in MoSe2's symmetry, and the atoms lie up to 0.18 Å from its sites. A learned potential took the relaxation's first steps, and DFT finished it."]}, "run_times": {"this_property": ["r²SCAN+rVV10 single point, 7 runs (3 atoms): from 5 s (196 k-points, spin-polarised) to 48 s (1,800 k-points) on 4 vCPUs (AMD EPYC), summing to 2.1 min.", "r²SCAN+rVV10 single point, 3 runs (60 atoms): from 3.4 min (48 k-points) to 9.6 min (48 k-points, spin-polarised) on 16 vCPUs (AMD EPYC), summing to 20 min.", "r²SCAN+rVV10 single point (60 atoms, 90 k-points, spin-polarised): 6.2 min on 32 vCPUs (AMD EPYC).", "r²SCAN+rVV10 relaxation, 5 runs (3 atoms): from 3 s (196 k-points, 2 steps) to 17 s (256 k-points, 6 steps) on 4 vCPUs (AMD EPYC), summing to 45 s.", "r²SCAN+rVV10 relaxation, 2 runs (60 atoms, 3×3×3 k-mesh): 3.2 min (4 steps) and 12 min (spin-polarised, 5 steps) on 16 vCPUs (AMD EPYC).", "r²SCAN+rVV10 single point with band energies, 6 runs (3 atoms): from 3 s (196 k-points, bands at 19 k-points) to 13 s (338 k-points, bands at 181 k-points) on 4 vCPUs (AMD EPYC), summing to 45 s.", "The learned potential PET-MAD, first guess at the structure, which DFT may not use (3 atoms): 11 s on 4 vCPUs (AMD EPYC).", "The learned potential PET-OMat, relaxations of the shaken end members, with the choice of their supercell (60 atoms): 93 s on 4 vCPUs (AMD EPYC).", "icet and the learned potential PET-OMat, search for a special quasirandom structure, and its relaxation to start DFT from (60 atoms): 1.9 min on 4 vCPUs (AMD EPYC).", "r²SCAN+rVV10 relaxation, unconverged, 4 runs (60 atoms, 3×3×3 k-mesh, 6 steps): from 7.2 min to 32 min (spin-polarised) on 16 vCPUs (AMD EPYC), summing to 87 min.", "Together these used 36 vCPU-hours.", "Its runs, timed or not, include those on its pure end members."]}}